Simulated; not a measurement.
{"formula": "V2MoTe5Se", "space_group": "Cm", "property": "magnetic ground state among collinear orders", "method": {"name": "r²SCAN+rVV10", "program": "dft", "known_error": "On insulators without a U in our tests, it told rightly whether a magnet has a net moment or is an antiferromagnet in 124 of 135, missed measured ordered moments by 0.4 μB on average, and gave an order to 9 of 22 that really have none. Its competing phases and elements may have used any of our builds. Put on one zero, their energies agreed within 0.13 meV per atom in nine of ten, but about one magnetic run in fifty ended in another state."}, "notes": ["The moments are spins alone, and a site's is that within a sphere whose radius is about 0.4 of its atom's shortest bond.", "A label such as Te1 counts that element's sites, in the structure's order.", "The values with spin–orbit coupling rest on a further run, with no atom moved and the spins started along c. All the others leave it out.", "The ground state's band edges weren't searched for again with spin–orbit coupling, so its gap with that may be too wide. The ground state's two gaps alone don't show whether spin–orbit coupling has inverted the bands."], "caution": "Some of these results are doubtful; see the notes after them.", "structure": {"cell": {"a": 6.174, "b": 10.641, "c": 7.153, "beta": 106.24}, "sites": [["V", "4b", 0, 0.1625, 0], ["Mo", "2a", 0.4833, 0, -0.0011], ["Te", "2a", 0.2462, 0, 0.2681], ["Te", "4b", 0.0791, 0.3328, 0.7459], ["Te", "4b", 0.2449, 0.3335, 0.2536], ["Se", "2a", 0.0847, 0, 0.7767]], "relaxed_in": "r²SCAN+rVV10", "starting_structure": "a calculated one, made by putting other elements into a structure from the Materials Project or the Crystallography Open Database and relaxing it with the learned potential PET-OMat"}, "values": {"magnetic_order": "antiferromagnetic", "kind_of_order_is_decided_in_this_method": true, "net_moment_μB_per_formula_unit": 0.0, "site_moments_μB": {"V": [1.28, -1.28, 1.23, -1.23], "Mo": [0.19, -0.19, 0.11, -0.11], "Te1": [0.1, -0.1, 0.07, -0.07], "Te2": [0.07, -0.07, 0.0], "Te3": [0.09, -0.09, 0.0], "Se": [0.08, -0.08, 0.05, -0.05]}, "with_spin_orbit": {"sizes_of_spin_moments_μB": {"V": 1.26, "Mo": 0.14}}, "without_it_on_the_same_k_points": {"sizes_of_spin_moments_μB": {"V": 1.25, "Mo": 0.15}}, "list_of_orders": [{"order": "the ground state's order (spins opposed in none of the V–V pairs at 3.44 Å, none of the Mo–V pairs at 3.44 Å, none at 3.59 Å, half of the V–V pairs at 3.60 Å, all of the Mo–V pairs at 3.61 Å, none of the V–V pairs at 7.17 Å and half at 7.21 Å)", "energy_meV_per_magnetic_atom": -16.5}, {"order": "spins opposed in all of the V–V pairs at 3.44 Å, none at 3.60 Å, all at 7.17 Å and all at 7.21 Å (no moment on Mo)", "energy_meV_per_magnetic_atom": -2.3}, {"order": "spins opposed in all of the V–V pairs at 3.44 Å, none at 3.60 Å, all at 7.17 Å and none at 7.21 Å (no moment on Mo)", "energy_meV_per_magnetic_atom": -2.0}, {"order": "parallel spins", "energy_meV_per_magnetic_atom": 0}]}, "ground_state": {"method": "r²SCAN+rVV10", "program": "dft", "energy_above_hull_meV_per_atom": 134}, "notes_on_the_results": {"notes": ["By their coarse meshes of k-points, the list's energies can be several meV off.", "Spins are parallel out to 3.46 Å, and opposed in half of the V–V pairs at 3.60 Å.", "This is the lowest state found from 11 collinear starts. The list's distances and energies, per V, are from rougher runs with fewer k-points, on the structure relaxed from parallel spins. With the two compared states relaxed and with the full k-points, this state lies 23 meV per V below parallel spins. The list leaves out further states, from −1.8 up.", "In its magnetic order, a distortion shifts atoms by up to 0.04 Å, which is averaged out in the structure that is given.", "Calculated moments can open a gap as narrow as this crystal's in one that is really a metal, as r²SCAN's do in TaSe₂, though a real gap may also be wider."]}}